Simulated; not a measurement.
{"formula": "LaTa3O9", "space_group": "Pnma", "property": "point defect", "of": {"defect": "Pm on La's site"}, "method": {"name": "r²SCAN supercell at one k-point, searched from several starting structures in PBEsol, corrected for its size, and set against HSE06's band edges, with the 4f electrons of Pm held in the core, as many as Pm³⁺ has", "program": "VASP 6.6.1, with our DFT code for the band edges and the permittivity, and pydefect 0.10.1 for the correction", "known_error": "This sort of defect wasn't checked systematically, but donors' levels deeper than 0.1 eV were 0.4 eV from measured ones on average, and anion vacancies' 0.6 eV; any level at which the 4f shell of Pm gains or loses an electron is missing, and so is any charge that needs one; formation energies were 0.5 eV off for Schottky and Frenkel pairs, nearly all in halides, and a like calculation of neutral oxygen vacancies was 0.8 eV off."}, "notes": ["Charges from +2 to −2 were calculated, in a supercell of 104 atoms whose images lie 10.1 Å apart. There, at one mean-value k-point, away from Γ, VASP relaxed 16 defect structures with PBEsol, and then, with r²SCAN, the best at each charge that the defect held. A relaxation stops, often at its first step in the second functional, once it is predicted to gain under 4 meV more in the first or 8 meV in the second, and that gain is counted. One that runs out of steps may have up to 50 meV left. The size correction (after Kumagai and Oba) uses a static permittivity taken as 30 to over 200 by axis. In our DFT code's perturbation theory with r²SCAN a polar vibration is too near zero in frequency to fix the permittivity, and that vibration is taken as real and very soft.", "The 4f electrons of Pm are held in the core, so any band edge, level or trapping that they would bring is left out.", "O₂ is taken as no richer than at 1000 K and 1 bar, and all else is at 0 K.", "An electron that might trap itself beside it wasn't sought. This Pm has no valence electron left to give once the defect's charge is 0, so at +2 the further holes are on the host's atoms. Only the nearest neighbours are listed, so longer bonds may be left out. In such a compound of Ta, HSE06's gap may be too wide as well as too narrow, and the levels' depths err with it. The edges' error also passes into the formation energies of charged states, and of those with a shallow or localised carrier.", "The remaining notes are on the crystal's structure and ground state.", "In a wide-gap oxide of Ti, V, Nb, Ta, Mo or W, the gap in r²SCAN is typically 0 to 15% below the measured edge of absorption, by our tests."], "caution": "Some of these results are doubtful; see the notes after them.", "values": {"host_band_gap_eV": 4.29, "stable_charges": [0], "further_charges_may_be_stable": true, "transition_levels": [], "formation_energy_with_fermi_level_at_valence_band_top_eV": {"0": 0.14}, "formation_energy_with_fermi_level_in_mid_gap_eV": 0.14, "growth_for_these_energies": {"favours_the_defect": "most", "chemical_potentials_from_elements_at_0_K_eV": {"Pm": -8.53, "La": -8.62}, "in_equilibrium_with": ["solid LaTa₇O₁₉ from the Materials Project", "solid PmTaO₄ (structure by analogy)"]}}, "structure": {"cell": {"a": 6.589, "b": 7.685, "c": 12.528}, "sites": [["La", "4c", 0.0486, 0.25, 0.5231], ["Ta", "4a", 0, 0, 0], ["Ta", "8d", 0.2188, 0.0022, 0.2836], ["O", "4c", 0.1918, 0.25, 0.3186], ["O", "4c", 0.2938, 0.25, 0.7959], ["O", "4c", 0.4364, 0.25, 0.5204], ["O", "8d", 0.0271, 0.0327, 0.1565], ["O", "8d", 0.0899, 0.017, 0.6657], ["O", "8d", 0.2165, 0.5278, 0.4568]], "relaxed_in": "r²SCAN", "starting_structure": "a measured one from the Crystallography Open Database"}, "ground_state": {"method": "r²SCAN", "program": "our DFT code", "energy_above_hull_meV_per_atom": 0, "magnetic_order": "none"}, "notes_on_the_results": {"notes": ["Aligned by the mean electrostatic potential, HSE06's valence-band top lies 0.69 eV below r²SCAN's, and its conduction-band bottom 0.33 eV above r²SCAN's, whose gap is 3.28 eV with the supercell's settings. These values leave out spin–orbit coupling, which narrows the ground state's gap by 0.03 eV. Unless it is said below, a deep level stays put while those edges move, so its depth changes by that edge's shift.", "The charges' crossing (+2/0) lies 0.35 eV above the valence-band top.", "At a charge of 0, it has 9 O at 2.42 to 2.76 Å, where La had 9 O at 2.46 to 2.82 Å. At a charge of +2, it has 9 O at 2.37 to 2.88 Å, where La had 9 O at 2.46 to 2.82 Å (of which 1 O is now 3.29 Å away), and lies 0.3 Å off the site, and one O atom has moved 0.8 Å off its site, and two O have formed a bond of 1.50 Å. At a charge of +1 the defect has the localised hole. It is shared by two O, which close from 2.75 to 2.46 Å and hold 40% and 36% of its orbital.", "The following capture's numbers are only for information, and aren't settled, since the energy of one of its two charges isn't. At a charge of +1 the defect can capture an electron from the conduction-band bottom, which frees 3.73 eV. The atoms then move, by 4.0 amu^½ Å in mass-weighted distance, and give 0.98 eV to phonons, so the emission peaks at 2.75 eV. Of that relaxation, 0.26 eV is the correction for the cell's size, mostly for the ions' polarisation beyond it. The motion and its forces are only those within the cell. By the forces that set off that motion, the phonons' mean energy is 55 meV, and so the Huang–Rhys factor is 18. That makes the band 0.55 eV wide at half its height in the cold, and 0.62 eV at 300 K. The two states' parabolas cross 1.9 eV up, which is the classical barrier to capture without light. Any error in HSE06's gap passes into these energies.", "A hole traps itself beside it by 0.57 eV, and in the perfect crystal by 0.54 eV, so the defect hardly binds it, and the energy and levels at a charge of +1 aren't counted. Whether a charge more positive than 0 is stable isn't known, since that turns on an energy that this method can't give.", "These numbers aren't settled, and are only for information. With the Fermi level at the valence-band top, the formation energy came out at −0.57 eV at a charge of +2 and −0.42 eV at +1. A localised carrier's energy is from an orbital of the distorted cell without it, and moves with its band edge from r²SCAN to HSE06. Counted from the valence-band top, the runs put the level (+2/+1) at 0.14 eV and the level (+1/0) at 0.57 eV.", "Another form of this crystal is 4 meV per atom lower, so this one may be unstable to a distortion that this supercell can't hold."]}, "run_times": {"this_property": ["Our DFT code, r²SCAN single point (52 atoms, 18 k-points): 13 s on 16 vCPUs (AMD EPYC).", "Our DFT code, HSE06 single point (52 atoms, 8 k-points): 3.9 min on 16 vCPUs (AMD EPYC).", "Our DFT code, r²SCAN single point with band energies (52 atoms, 32 k-points, bands at 4 k-points): 14 s on 16 vCPUs (AMD EPYC).", "Our DFT code, r²SCAN DFPT Γ-point phonons, permittivity and Born charges with their ground state (52 atoms, 18 k-points, further k-points of its own for the field's response): 5.3 min on 16 vCPUs (AMD EPYC).", "Our DFT code, r²SCAN DFPT Γ-point phonons with their ground state (52 atoms, 72 k-points): 11 min on 16 vCPUs (AMD EPYC).", "pydefect, finite-size charge corrections, 23 runs: 3 to 11 s each on 4 vCPUs (AMD EPYC), summing to 1.9 min.", "Its runs, timed or not, include those on the perfect crystal, and any on an element, but not those behind its hull of competing phases."]}}